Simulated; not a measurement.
{"formula": "NaBa4Ru3O12", "space_group": "P6_3mc", "property": "effective masses", "method": {"name": "r²SCAN without spin–orbit coupling or phonons, as the bare bands' conductivity masses, averaged over each edge's carriers at 300 K", "program": "The DFT code and BoltzTraP2 26.3.1"}, "notes": ["A carrier's mass is the harmonic mean over directions.", "The distance to the next band is the least at one k-point, among the states within 0.1 eV of the edge.", "The moments are held in their order, which a real crystal may have lost at 300 K. Another order, even of nearly the same energy, can halve or double a heavy mass.", "Values are capped at 50 mₑ. A heavier mass is only rough, and the interpolation's noise can make it far too light.", "The remaining notes are on the crystal's structure and ground state.", "r²SCAN can choose the wrong magnetic order, or give one to a crystal that really has none."], "caution": "Some of these results are doubtful; see the notes after them.", "values": {"electron_mass_mₑ": 5.8, "electron_masses_by_direction_mₑ": {"in the ab plane": 3.8, "along c": "over 50"}, "electron_density_of_states_mass_mₑ": 7.4, "effective_density_of_conduction_states_at_300_K_per_cm3": 5.1e+20, "conduction_bottom_at": "M", "distance_to_the_next_conduction_band_of_its_spin_eV": 0.05, "hole_mass_mₑ": 19, "hole_masses_by_direction_mₑ": {"in the ab plane": 13, "along c": "over 50"}, "hole_density_of_states_mass_mₑ": 21, "effective_density_of_valence_states_at_300_K_per_cm3": 2.4e+21, "valence_top_at": "L", "distance_to_the_next_valence_band_of_its_spin_eV": 0.0}, "structure": {"cell": {"a": 5.802, "c": 19.269}, "sites": [["Na", "2b", "1/3", "2/3", -0.0012], ["Ba", "2a", 0, 0, 0.0562], ["Ba", "2b", "1/3", "2/3", 0.1851], ["Ba", "2b", "1/3", "2/3", 0.4371], ["Ba", "2b", "1/3", "2/3", 0.8118], ["Ru", "2a", 0, 0, 0.2372], ["Ru", "2a", 0, 0, 0.3766], ["Ru", "2b", "1/3", "2/3", 0.6211], ["O", "6c", 0.1501, 0.8499, 0.3031], ["O", "6c", 0.1568, 0.8432, 0.9279], ["O", "6c", 0.1646, 0.8354, 0.6834], ["O", "6c", 0.4868, 0.5132, 0.5675]], "relaxed_in": "r²SCAN", "starting_structure": "a measured one from the Crystallography Open Database"}, "ground_state": {"method": "r²SCAN", "program": "dft", "energy_above_hull_meV_per_atom": 0, "magnetic_order": "antiferromagnetic"}, "notes_on_the_results": {"notes": ["Electrons, whose edge lies at M: 3.84 mₑ in the ab plane and 7900 along c, with a harmonic mean of 5.75. Their density-of-states mass, with all bands and valleys, is 7.42 mₑ. At the edge's own wavevector, the next band of its spin lies 0.17 eV higher. Among the states within 0.1 eV of the edge, that vertical distance falls to about 0.05 eV.", "The valence band comes within 0.02 eV of its top at M too.", "Holes, whose edge lies at L: 12.9 mₑ in the ab plane and 6800 along c, with a harmonic mean of 19.3. Their band comes within 0.02 eV of that edge at M, where the gap counts as direct. Their density-of-states mass, with all bands and valleys, is 21.2 mₑ. At the edge's own wavevector, the next band of its spin lies 0.02 eV lower. Among the states within 0.1 eV of the edge, that vertical distance falls to zero.", "The gap of these bands, 1.11 eV, is well under HSE06's, 2.30, so their edges may be other states than the real ones, or have other shapes.", "The remaining notes are on the crystal's structure and ground state.", "Without a U, the gap in r²SCAN of a compound with moments on an open d shell can be several times too narrow.", "The ground state leaves out spin–orbit coupling, which is strong on Ru, and can change or remove the moments, and with them the order and any gap."], "on_the_method": {"known_error": "We have no test on magnets or on bands as narrow as its electrons' and holes', whose masses depend strongly on the functional, and whose real carriers often hop as small polarons."}}, "run_times": {"this_property": ["r²SCAN single point with band energies, 7 runs (40 atoms, 98 k-points, spin-polarised): from 37 s (bands at 1 k-point) to 5.3 min (bands at 160 k-points) on 16 vCPUs (AMD EPYC), summing to 23 min.", "BoltzTraP2, band interpolation and Boltzmann transport (40 atoms, 30 bands, 45 irreducible k-points): 6 s on 4 vCPUs (AMD EPYC).", "Together these used 6.1 vCPU-hours."]}}